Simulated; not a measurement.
{"formula": "CaGaAl", "space_group": "Pnma", "property": "Bader charges", "method": {"name": "r²SCAN, with Bader's analysis of the density", "program": "our DFT code", "known_error": "In our tests on over 100 crystals, our DFT code's and VASP's mean charges of an element differed by 0.01 e in the median, and by about 0.3 e at most, in perchlorates, where our DFT code's match a calculation with all the electrons."}, "notes": ["A Bader charge is not an oxidation state: in a salt it's usually smaller, and in an alloy it also counts how the atoms share the space.", "Our own script averages the atoms' charges, and gives any maximum of the density on a bond between two like atoms of a non-metal or metalloid to those atoms.", "Electrons between the atoms, as in an electride, count as an atom's unless the density has a maximum there."], "values": {"mean_charges_e": {"Ca": 1.32, "Ga": -1.87, "Al": 0.55}, "mean_basin_volumes_Å3": {"Ca": 14.6, "Ga": 32.1, "Al": 17.7}}, "structure": {"cell": {"a": 7.392, "b": 4.494, "c": 7.751}, "sites": [["Ca", "4c", 0.0056, 0.25, 0.1991], ["Ga", "4c", 0.2995, 0.25, 0.9056], ["Al", "4c", 0.1738, 0.25, 0.5829]], "relaxed_in": "r²SCAN", "starting_structure": "a calculated one from the Alexandria database"}, "ground_state": {"method": "r²SCAN", "program": "our DFT code", "energy_above_hull_meV_per_atom": 0, "magnetic_order": "none"}, "run_times": {"this_property": ["Our DFT code, r²SCAN single point with Bader charges (12 atoms, 350 k-points): 12 s on 16 vCPUs (AMD EPYC)."]}}